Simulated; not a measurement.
{"formula": "RbSbBr6", "space_group": "C2/c", "property": "orbital make-up of the electronic states", "method": {"name": "r²SCAN+rVV10, with Löwdin's projections of the states", "program": "our DFT code", "known_error": "In our tests on 61 crystals, our DFT code and VASP agreed within 0.05 eV on a centre and 1 point on a share nine times in ten, but another choice of orbitals often changes a share by 10 to 60% of itself, and typically moves a centre by 0.1 eV, or by 0.3 for an early metal's d and 0.7 for a metal's p."}, "notes": ["Our DFT code projects the states on free atoms' orbitals, made orthogonal by Löwdin's method, and our own script averages over energy, so counts and shares are approximate.", "A shell's centre is the mean energy of the middle 80% of its filled states, over all its element's atoms, and its marks are the means around their 10% and 90% points. Its count includes its share of the bonds, so a formally empty shell has one too.", "Energies are from the valence-band top, and states are counted down to −17 eV. A shell may have gaps between its marks, so its centre is a mean and needn't be a level. Weight in a distant band can pull a mark far out, and the centre too.", "The shares of the highest filled and the lowest empty state are means over any states that are degenerate with them. Those within 0.3 eV can differ, since a flatter band nearby can outweigh that state.", "The rest of the states lies in shells that aren't named, such as most elements' outer s, or in no orbital, as between the atoms. Most metals' empty p shells aren't projected on, so their neighbours' counts and shares take in part of that weight.", "These states are calculated without spin–orbit coupling, which would split Br 4p, Rb 4p and Sb 5p.", "The remaining notes are on the crystal's structure and ground state.", "The gap of a halide in r²SCAN+rVV10 is typically 25 to 35% too narrow, by our tests."], "caution": "The crystal's structure or ground state is in some doubt; see the notes after the results.", "structure": {"cell": {"a": 12.614, "b": 6.615, "c": 12.56, "beta": 100.02}, "sites": [["Rb", "4e", 0, 0.0859, 0.25], ["Sb", "4c", 0.25, 0.25, 0], ["Br", "8f", 0.074, 0.3939, 0.8881], ["Br", "8f", 0.1457, 0.0702, 0.5353], ["Br", "8f", 0.2043, 0.4147, 0.1725]], "relaxed_in": "r²SCAN+rVV10", "starting_structure": "a calculated one from the Alexandria database"}, "values": {"filled_shells": {"Rb 4p": {"electrons_per_atom": 6.0, "centre_eV": -9.3, "lower_mark_eV": -9.3, "upper_mark_eV": -9.3}, "Sb 5s": {"electrons_per_atom": 1.4, "centre_eV": -9.79, "lower_mark_eV": -15.0, "upper_mark_eV": -8.4}, "Sb 5p": {"electrons_per_atom": 2.4, "centre_eV": null, "lower_mark_eV": null, "upper_mark_eV": -3.6}, "Br 4p": {"electrons_per_atom": 5.3, "centre_eV": -1.42, "lower_mark_eV": -3.7, "upper_mark_eV": -0.3}}, "shares_within_0.3_eV_of_the_valence_band_top_percent": {"Br 4p": 99, "the rest": 1}, "shares_within_0.3_eV_of_the_conduction_band_bottom_percent": {"Br 4p": 70, "Sb 5s": 27, "the rest": 2}, "shares_of_the_highest_filled_state_percent": {"Br 4p": 99, "the rest": 1}, "shares_of_the_lowest_empty_state_percent": {"Br 4p": 66, "Sb 5s": 26, "the rest": 7}}, "ground_state": {"method": "r²SCAN+rVV10", "program": "our DFT code", "energy_above_hull_meV_per_atom": 0, "magnetic_order": "none"}, "notes_on_the_results": {"notes": ["Part of Sb 5p lies far down, among the s bands, which pull its lower mark down to −14.1 eV, and can pull its centre too, which comes out at −5.91 eV, so neither is given as a value.", "The highest energy at which Rb 4p holds most of the states is −9.26 eV, and the next band begins 0.55 eV above that.", "The remaining notes are on the crystal's structure and ground state.", "The crystal's relaxation moved far from the starting structure."]}, "run_times": {"this_property": ["Our DFT code, r²SCAN+rVV10 single point with density of states (16 atoms, 75 k-points, 500-point k-mesh for the density of states): 63 s on 16 vCPUs (Intel Xeon)."]}}